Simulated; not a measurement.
{"formula": "Tb2FeGa8", "space_group": "P4/mmm", "property": "electron–phonon coupling and superconductivity", "method": {"name": "An attempt at harmonic phonons and their coupling to the electrons by linear response in r²SCAN, without spin–orbit coupling, and then at the isotropic Eliashberg equations, with an assumed μ* of 0.13, the conventional value (arXiv:cond-mat/9604124), which we take at the phonons' root mean square energy", "program": "our DFT code", "known_error": "In our tests on 39 superconductors it gave 0.3 to 5.5 times the measured transition temperature, and typically 1.3 times, on 20 its λ was typically 1.5 times the value inferred from experiment, and a few metals that hardly superconduct, or don't, got transitions of up to 12 K, but no crystal in those tests has 4f moments."}, "notes": ["The 4f moments of Tb, which would break the pairs and could remove any transition, are left out.", "The remaining notes are on the crystal's structure and ground state.", "Tb is calculated as trivalent, with its 4f electrons held in the core, so their moment and levels are left out. Its PAW file is pslibrary's, regenerated with an added f projector that was set by agreement with VASP.", "r²SCAN puts the magnetic metals Cr, Fe and Co too low in energy beside many of their compounds, so one that has been made can seem unstable, most of all where that element is among its competing phases.", "r²SCAN can give a metal moments that are too large, or that the real one lacks, and can choose the wrong order."], "caution": "Some of these results are doubtful; see the notes after them.", "structure": {"cell": {"a": 4.221, "c": 11.127}, "sites": [["Tb", "2g", 0, 0, 0.3075], ["Fe", "1a", 0, 0, 0], ["Ga", "2e", 0, 0.5, 0.5], ["Ga", "2h", 0.5, 0.5, 0.3059], ["Ga", "4i", 0, 0.5, 0.1169]], "relaxed_in": "r²SCAN", "starting_structure": "a calculated one from the Materials Project"}, "values": {"electron_phonon_coupling_lambda": null, "superconducting_temperature_without_4f_moments_K": null}, "ground_state": {"method": "r²SCAN", "program": "our DFT code", "energy_above_hull_meV_per_atom": 20, "magnetic_order_without_4f_moments": "antiferromagnetic"}, "notes_on_the_results": {"notes": ["No value is given. The ground state has moments, which a run in PBEsol didn't keep, and this calculation is of the crystal without them.", "The run's numbers follow all the same. They may be far off.", "Our DFT code relaxed the crystal again in r²SCAN, where its volume is 1.3% smaller. Linear response gave its harmonic phonons and their coupling to the electrons, on a mesh that stands for a supercell 11 Å wide. The electrons' smearing of 0.4 eV, with which the phonons were calculated, can hide a weak charge-density wave. For the sums over the Fermi surface, the phonons and their coupling were interpolated onto a much denser mesh.", "Coupling: λ = 0.36, with 0.28 states per eV per atom at r²SCAN's Fermi level. The density of states is averaged over much less than 0.1 eV, and a mean over that range differs from it. The phonons that couple have a logarithmic mean of 13.1 meV and a root mean square of 15.9 meV, so λ⟨ω²⟩ = 90 meV². That product goes inversely as the mass of the atoms that move, so it weighs light atoms most, and compares the strength of scattering only between crystals of like masses. The highest phonon is 34.8 meV.", "Phonons under 12.2 meV give half of λ. By wavevector, the 44% of the zone that couples most strongly gives half. The three lowest of the 33 branches give 18%. By the atoms that move, Tb gives 0.07, Fe gives 0.02 and Ga gives 0.27.", "Transition: the isotropic Eliashberg equations give none down to 0.1 K with an assumed repulsion of μ* = 0.13, and 0.27 K with 0.10. The anisotropic equations, which let the gap vary over the Fermi surface as it can in a clean crystal, and follow the density of states away from the Fermi level, give 0.12 K.", "The coupling makes the electrons 1 + λ = 1.36 times as heavy, and with that their heat capacity over the temperature is γ = 9.94 mJ/(mol K²) per formula unit. The bands alone give a plasma energy of E = 4.5 eV and a Fermi speed of v = 0.69 × 10⁶ m/s, in the mean over directions. With no isotropic transition, no gap, penetration depth or coherence length is given.", "With an eighth of the points on the mesh for the Fermi surface, λ comes out within 1%. The full mesh's density of states is within 3% of the converged one. The phonons' own mesh wasn't refined. The phonons were calculated directly at none of the wavevectors that would double the primitive cell, so an instability there could be missed."]}, "run_times": {"this_property": ["Our DFT code, r²SCAN single point, 2 runs (11 atoms): 9 s (50 k-points) and 23 s (432 k-points) on 4 vCPUs (Intel Xeon).", "Our DFT code, r²SCAN relaxation (11 atoms, 196 k-points, 6 steps): 10 s on 16 vCPUs (AMD EPYC).", "Our DFT code, r²SCAN DFPT electron–phonon coupling with its ground state, Boltzmann resistivity and Eliashberg equations (11 atoms, 243 k-points, 9-point q-mesh, 4,608-point fine k- and q-mesh): 14 min on 60 vCPUs (AMD EPYC).", "Together these used 14 vCPU-hours."]}}